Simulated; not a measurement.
{"property": "formation energy and charge levels of a defect in a 2D semiconductor or insulator", "host": "monolayer PtSe₂ (1T)", "formula": "PtSe2", "defect": "Ni on a site of Pt beside a vacancy on a site of Se", "symbol": "Ni_Pt–v_Se", "series": ["Atoms on a site of Pt, beside a vacancy on a site of Se, in monolayer PtSe₂, with what is put in changing", "Monolayers with Ni on the site of a cation beside a vacancy on the site of an anion, with the host changing"], "method": "Plane-wave PAW DFT in our DFT code, on a free-standing monolayer that repeats only in its plane, with no symmetry and no vibrations. r²SCAN+rVV10 made 67 rough relaxations in a cell of 36 sites at one k-point, from different sites, remade bonds, random moves and net spins, and from the lowest neutral shapes among 120 relaxations in the learned potential PET-MAD and in another. r²SCAN+rVV10 relaxed the lowest few at each charge in the main cell of 75 sites at Γ, and HSE06, which has no dispersion here, relaxed the lowest few of those, and each charge's shape at the next. r²SCAN+rVV10 also tried HSE06's lowest. rev-vdW-DF2 relaxed only r²SCAN+rVV10's lowest, or failing that HSE06's. Each of these three functionals has its own lattice, which is held. Forces were brought under 0.025 eV/Å. The charges from −2 to +2 were tried. The screened hybrid is a single point on HSE06's structure. It is r²SCAN with a share of exact exchange that follows the sheet's calculated screening, from 6% at short range to 100% at long range. Spin–orbit coupling is only in the values that name it, which are single points with any moment along the normal. Each listed charge's lowest state in the main cell was tested by our DFT code's search for lower electronic states. A charged cell is corrected to a lone defect by our own form of the dielectric-slab correction (after Komsa and others, Phys. Rev. X 4, 031044), with r²SCAN+rVV10's static polarisabilities and the far atoms' potentials.", "lab_check_and_known_error": "This kind missed its lab check for levels, sites and ionisation energies, and passed it for the type of doping. The levels were measured by tunnelling in Mo and W dichalcogenides on substrates, while these sheets are free, and are themselves uncertain by 0.1 to 0.35 eV. With spin–orbit shifts added, HSE06's one-electron levels missed 21 measured depths by 0.30 eV on average (14% of the gap, against a mark of 10%), mostly by being shallower, and ordered 87% of clearly different pairs rightly. Its charge transition levels missed 12 by 0.29 eV (15%), the screened hybrid's by 0.27 (14%), and both ordered only 55% rightly. HSE06 had the measured type of doping in 24 of 26 cases, and the site, shape or spin in 10 of 14, some of them measured on thicker crystals, and two hosts' ionisation energies missed by 3% on average. Before doubtful measurements were set aside those were 25 of 29, 10 of 15 and, for three hosts, 6%. No formation energy was checked against a measurement. In r²SCAN+rVV10, and mostly in Mo and W dichalcogenides, a cell about twice as large moved formation energies and levels by 0.02 eV on average (under 1% of the mean energy or gap), though a shallow carrier's can move by 0.2. In that functional VASP repeated 49 formation energies to 0.02 eV on average (0.7% of their mean size), and 99 levels to under 0.01 eV (0.3% of the gap). In 59 cases from across this kind, a search with three times the starts found an HSE06 state that was over 0.1 eV lower (4% of a typical gap) at 10 of 195 charges, by up to 0.85 eV, though at none in a Mo or W dichalcogenide.", "definitions": "A defect counts as named while its guests stay near their sites and no other atom leaves its own by most of a bond. Other defects of the same atoms, such as swaps, weren't searched in full. Charge transition levels are thermodynamic, between the lowest shapes and spins found at each charge, and include the weakly screened energy of charging a sheet in vacuum. Of the band gaps, only the screened hybrid's and G₀W₀'s have that energy too, so a level just beyond another method's edge (a negative depth) can be inside a free sheet's gap. The screened hybrid's depths can be a few tenths of an eV too large, as its gap is mostly wider than G₀W₀'s and lacks spin–orbit coupling. A substrate or a dielectric would narrow the gap, and make donors and acceptors shallower. A carrier spreads over the cell if its mean weight on the outer half of the atoms is over 60% of that on all. A charge that is only such a carrier isn't counted, and a method that doesn't hold a charge has no value for its levels. A defect that is positive at mid-gap acts as a donor, and one that is negative as an acceptor, while a neutral one may still be a deep trap. There two charges are given where a level lies within 0.1 eV, and a neutral defect's spread carrier counts as given up. The screening length is 2π times the in-plane polarisability. One-electron levels are Kohn–Sham eigenvalues above that method's valence band, aligned by the far atoms with no charge correction. They're among the ten bands on either side of the last filled one, less those that spread over the cell. Without spin or spin–orbit coupling each holds two electrons. HSE06's solid reservoirs have r²SCAN+rVV10's cells, which are scaled to its own minimum unless they hold layers, chains or molecules. In a limit that is rich in one of the host's elements, the monolayer sets the other's, and no further compound is considered. A method in which the monolayer is unstable against its elements has no such limits. Heights count from the bent sheet, and nearest atoms are in Å from the defect's middle, with z along the normal. Moments are Hirshfeld's. A small v is a vacancy.", "notes": ["HSE06 suits metals poorly, so its formation energies that rest on metallic Pt are less sure, though the levels don't rest on that. In HSE06, r²SCAN+rVV10 and rev-vdW-DF2 that metal has a cohesion of about 4.9, 6.1 and 5.9 eV an atom.", "The functionals differ over magnetic metals, and HSE06 suits them least, so formation energies from metallic Ni are less sure, though the levels don't rest on that. In HSE06, r²SCAN+rVV10 and rev-vdW-DF2 that metal has 0.9, 0.7 and 0.6 μB, and a cohesion of 3.4, 4.8 and 4.9 eV an atom.", "Ni_Pt–v_Se(0) has opposed moments in HSE06, which favours them, so it may be a broken-symmetry stand-in for the true spin state. Its largest moment is 0.9 μB there, and 0.5 in r²SCAN+rVV10.", "Ni_Pt–v_Se(-1) has opposed moments in HSE06, which favours them, so it may be a broken-symmetry stand-in for the true spin state. Its largest moment is 1.0 μB there, and 0.7 in r²SCAN+rVV10.", "Ni_Pt–v_Se(-2) has opposed moments in HSE06, which favours them, so it may be a broken-symmetry stand-in for the true spin state. Its largest moment is 1.5 μB there, and 0.7 in r²SCAN+rVV10.", "In HSE06 the level to the charge +2 lies well inside the valence band, and isn't listed."], "host_values": {"lattice_constants_Å": {"HSE06": [3.692], "r²SCAN+rVV10": [3.684], "rev-vdW-DF2": [3.719]}, "bonds_in_HSE06_Å": {"Pt–Se": [2.5]}, "band_gap_eV": {"HSE06": 1.98, "screened hybrid": 2.47, "r²SCAN+rVV10": 1.57, "rev-vdW-DF2": 1.3, "r²SCAN+rVV10 with spin–orbit coupling": 1.4, "G₀W₀ from r²SCAN, on HSE06's structure": 2.35}, "valence_band_from_the_vacuum_eV": {"HSE06": -6.13, "screened hybrid": -6.44, "r²SCAN+rVV10": -5.95, "rev-vdW-DF2": -5.86, "r²SCAN+rVV10 with spin–orbit coupling": -5.75}, "static_screening_length_in_r²SCAN+rVV10_Å": 45.9, "formation_energy_eV_per_formula_unit": {"HSE06": -1.55, "r²SCAN+rVV10": -1.06, "rev-vdW-DF2": -0.88}}, "formation_energy_when_neutral_eV": {"from fcc Ni, fcc Pt and solid Se (P3_121)": {"HSE06": 2.4, "r²SCAN+rVV10": 2.32, "rev-vdW-DF2": 2.09}, "on the two limits": "They are lower bounds, since a guest's own compounds with the host's elements may form first, which can raise them by several eV.", "Pt-rich, with Ni from fcc Ni": {"HSE06": 1.62, "r²SCAN+rVV10": 1.79, "rev-vdW-DF2": 1.65}, "Se-rich, with Ni from fcc Ni": {"HSE06": 0.85, "r²SCAN+rVV10": 1.25, "rev-vdW-DF2": 1.21}}, "energy_to_part_it_into_its_two_neutral_defects_eV": {"HSE06": 0.61, "r²SCAN+rVV10": 0.28, "rev-vdW-DF2": 0.23}, "charge_with_the_Fermi_level_at_mid_gap": {"HSE06": "0", "screened hybrid": "0", "r²SCAN+rVV10": "0", "rev-vdW-DF2": "0"}, "charges_stable_within_the_gap": {"HSE06": [1, 0, -1], "screened hybrid": [1, 0, -1]}, "charge_transition_levels": [{"transition": "(+1/0)", "from_the_vacuum_eV": {"HSE06": -5.86, "screened hybrid": -5.9, "r²SCAN+rVV10": -5.88, "rev-vdW-DF2": -5.87, "r²SCAN+rVV10 with spin–orbit coupling": -5.85}, "above_the_valence_band_eV": {"HSE06": 0.28, "screened hybrid": 0.54, "r²SCAN+rVV10": 0.07, "rev-vdW-DF2": -0.01, "r²SCAN+rVV10 with spin–orbit coupling": -0.1}, "below_the_conduction_band_eV": {"HSE06": 1.7, "screened hybrid": 1.94, "r²SCAN+rVV10": 1.5, "rev-vdW-DF2": 1.31, "r²SCAN+rVV10 with spin–orbit coupling": 1.5}}, {"transition": "(0/-1)", "from_the_vacuum_eV": {"HSE06": -4.91, "screened hybrid": -4.89, "r²SCAN+rVV10": -4.78, "rev-vdW-DF2": -4.7, "r²SCAN+rVV10 with spin–orbit coupling": -4.77}, "above_the_valence_band_eV": {"HSE06": 1.23, "screened hybrid": 1.55, "r²SCAN+rVV10": 1.17, "rev-vdW-DF2": 1.16, "r²SCAN+rVV10 with spin–orbit coupling": 0.99}, "below_the_conduction_band_eV": {"HSE06": 0.75, "screened hybrid": 0.92, "r²SCAN+rVV10": 0.4, "rev-vdW-DF2": 0.14, "r²SCAN+rVV10 with spin–orbit coupling": 0.41}}, {"transition": "(-1/-2)", "from_the_vacuum_eV": {"HSE06": -3.91, "screened hybrid": -3.73, "r²SCAN+rVV10": -3.72, "rev-vdW-DF2": -3.75, "r²SCAN+rVV10 with spin–orbit coupling": -3.69}, "above_the_valence_band_eV": {"HSE06": 2.22, "screened hybrid": 2.72, "r²SCAN+rVV10": 2.23, "rev-vdW-DF2": 2.12, "r²SCAN+rVV10 with spin–orbit coupling": 2.06}, "below_the_conduction_band_eV": {"HSE06": -0.24, "screened hybrid": -0.24, "r²SCAN+rVV10": -0.66, "rev-vdW-DF2": -0.81, "r²SCAN+rVV10 with spin–orbit coupling": -0.67}}], "agreement_of_the_methods": "HSE06, r²SCAN+rVV10 and rev-vdW-DF2 agree on the sign of the formation energy from the elements, and span 0.31 eV, or 13% of the largest. HSE06, screened hybrid, r²SCAN+rVV10 and rev-vdW-DF2 agree on its charge at mid-gap. From the vacuum, the 4 functionals' (+1/0) levels span 0.04 eV, or 2% of HSE06's gap. From the vacuum, the 4 functionals' (0/-1) levels span 0.21 eV, or 11% of HSE06's gap. From the vacuum, the 4 functionals' (-1/-2) levels span 0.19 eV, or 10% of HSE06's gap.", "states": [{"charge": 1, "method": "HSE06", "net_spin_μB": 1, "structure": "One Ni lies 0.07 Å along the normal and 0.13 Å sideways from a site of Pt, with 5 Se at 2.39 (×4) and 2.48 Å. A site of Se is empty, and around it Pt–Pt is 3.69 Å, against 3.69 Å in the perfect sheet. The two sites are 2.50 Å apart.", "largest_moments_μB": ["Ni 0.95", "Se 0.15", "Se -0.06", "Se -0.06", "Se -0.05", "Se -0.05"], "Bader_charges_e": ["Ni +0.56"], "one_electron_levels_in_the_gap_eV": {"HSE06": ["0.12: up, filled, 84% on Se, 9% on Pt, 7% on Ni", "0.89: up, empty, 62% on Se, 35% on Pt", "1.29: up, empty, 61% on Se, 30% on Pt, 9% on Ni", "1.64: up, empty, 64% on Se, 25% on Pt, 11% on Ni", "0.79: down, empty, 63% on Se, 34% on Pt", "1.44: down, empty, 57% on Se, 42% on Pt"], "r²SCAN+rVV10 with spin–orbit coupling": ["0.02: filled", "0.25: empty", "0.46: empty", "0.81: empty", "0.88: empty", "1.00: empty", "1.18: empty", "1.36: empty"]}, "charge_correction_eV": 0.71, "nearest_atoms": ["Ni 0.00 -1.13 -0.09", "Se 1.76 0.03 -1.23", "Se -1.76 0.03 -1.23", "Se 1.76 -2.05 1.23", "Se -1.76 -2.05 1.23", "Se 0.00 -3.22 -1.43", "Pt -1.84 2.18 -0.05", "Pt 1.84 2.18 -0.05", "Se 0.00 3.24 -1.32", "Pt 1.83 -4.19 -0.05", "Pt -1.83 -4.19 -0.05", "Se 3.63 1.12 1.30", "Se -3.63 1.12 1.30", "Se -1.83 4.28 1.28", "Se 1.83 4.28 1.28", "Pt 3.67 -1.01 0.00", "Pt -3.67 -1.01 0.00"]}, {"charge": 0, "method": "HSE06", "net_spin_μB": 0, "structure": "One Ni lies 0.07 Å along the normal and 0.10 Å sideways from a site of Pt, with 5 Se at 2.39 (×4) and 2.49 Å. A site of Se is empty, and around it Pt–Pt is 3.60 Å, against 3.69 Å in the perfect sheet. The two sites are 2.50 Å apart.", "largest_moments_μB": ["Ni 0.95", "Se -0.19", "Pt -0.18", "Se 0.16", "Pt -0.15", "Se -0.15", "Se -0.09"], "Bader_charges_e": ["Ni +0.58"], "one_electron_levels_in_the_gap_eV": {"HSE06": ["0.15: up, filled, 83% on Se, 9% on Pt, 7% on Ni", "1.23: up, empty, 59% on Se, 38% on Pt", "1.53: up, empty, 65% on Se, 18% on Pt, 16% on Ni", "1.84: up, empty, 59% on Se, 38% on Pt", "0.43: down, filled, 66% on Se, 31% on Pt", "1.29: down, empty, 56% on Se, 43% on Pt"], "r²SCAN+rVV10 with spin–orbit coupling": ["0.13: filled", "0.23: filled", "0.69: empty", "0.90: empty", "1.10: empty", "1.13: empty", "1.27: empty"]}, "nearest_atoms": ["Ni 0.00 -1.12 -0.10", "Se 1.75 -2.05 1.23", "Se 1.74 0.02 -1.26", "Se -1.76 -2.05 1.23", "Se -1.75 0.02 -1.26", "Pt 1.80 2.17 -0.04", "Pt -1.80 2.18 -0.05", "Se 0.00 -3.23 -1.42", "Se 0.00 3.24 -1.34", "Pt 1.82 -4.20 -0.04", "Pt -1.83 -4.20 -0.04", "Se -3.61 1.11 1.30", "Se 3.61 1.11 1.29", "Se -1.81 4.28 1.28", "Se 1.81 4.28 1.27", "Pt -3.65 -1.02 -0.01", "Pt 3.65 -1.02 -0.01"], "next_states_found": [{"higher_by_eV": {"HSE06": 0.1}, "net_spin_μB": 2, "structure": "One Ni lies 0.08 Å along the normal and 0.13 Å sideways from a site of Pt, with 5 Se at 2.37, 2.39 (×3) and 2.50 Å. A site of Se is empty, and around it Pt–Pt is 3.62 Å, against 3.69 Å in the perfect sheet. The two sites are 2.50 Å apart."}]}, {"charge": -1, "method": "HSE06", "net_spin_μB": 1, "structure": "One Ni lies 0.07 Å along the normal and 0.11 Å sideways from a site of Pt, with 5 Se at 2.38 (×3), 2.40 and 2.50 Å. A site of Se is empty, and around it Pt–Pt is 3.62 Å, against 3.69 Å in the perfect sheet. The two sites are 2.50 Å apart.", "largest_moments_μB": ["Ni 1.00", "Se 0.36", "Se -0.34", "Pt 0.33", "Pt -0.33", "Se 0.16", "Se -0.07"], "Bader_charges_e": ["Ni +0.60"], "one_electron_levels_in_the_gap_eV": {"HSE06": ["0.02: up, filled, 88% on Se, 10% on Pt", "0.14: up, filled, 84% on Se, 10% on Pt, 6% on Ni", "0.53: up, filled, 66% on Se, 31% on Pt", "1.61: up, empty, 66% on Se, 17% on Ni, 17% on Pt", "1.84: up, empty, 58% on Se, 40% on Pt", "0.47: down, filled, 66% on Se, 32% on Pt", "1.78: down, empty, 55% on Se, 41% on Pt"], "r²SCAN+rVV10 with spin–orbit coupling": ["0.15: filled", "0.41: filled", "0.57: filled", "1.14: empty", "1.20: empty", "1.30: empty", "1.38: empty"]}, "charge_correction_eV": 0.75, "nearest_atoms": ["Ni 0.00 -1.12 -0.09", "Se 1.74 0.03 -1.24", "Se -1.74 0.03 -1.25", "Se 1.77 -2.04 1.23", "Se -1.76 -2.05 1.24", "Pt 1.81 2.18 -0.03", "Pt -1.81 2.17 -0.03", "Se 0.00 -3.25 -1.41", "Se 0.00 3.22 -1.30", "Pt -1.83 -4.20 -0.03", "Pt 1.83 -4.20 -0.03", "Se -3.63 1.12 1.28", "Se 3.64 1.13 1.28", "Pt -3.65 -1.01 -0.01", "Pt 3.66 -1.01 -0.01", "Se -1.82 4.29 1.26", "Se 1.84 4.29 1.25"], "next_states_found": [{"higher_by_eV": {"HSE06": 0.13}, "net_spin_μB": 3, "structure": "One Ni lies 0.07 Å along the normal and 0.13 Å sideways from a site of Pt, with 5 Se at 2.39 (×4) and 2.50 Å. A site of Se is empty, and around it Pt–Pt is 3.68 Å, against 3.69 Å in the perfect sheet. The two sites are 2.50 Å apart."}]}, {"charge": -2, "method": "HSE06", "net_spin_μB": 2, "structure": "One Ni lies 0.11 Å along the normal and 0.11 Å sideways from a site of Pt, with 5 Se at 2.48 (×2), 2.50 and 2.54 (×2) Å. A site of Se is empty, and around it Pt–Pt is 3.67 Å, against 3.69 Å in the perfect sheet. The two sites are 2.50 Å apart.", "largest_moments_μB": ["Ni 1.50", "Pt 0.36", "Se 0.34", "Pt -0.33", "Se -0.32", "Se 0.09", "Se 0.08"], "Bader_charges_e": ["Ni +0.73"], "one_electron_levels_in_the_gap_eV": {"HSE06": ["0.05: up, filled, 86% on Se, 12% on Pt", "0.15: up, filled, 80% on Se, 17% on Pt", "0.25: up, filled, 82% on Se, 12% on Pt, 6% on Ni", "0.65: up, filled, 67% on Se, 30% on Pt", "0.83: up, filled, 77% on Se, 13% on Pt, 11% on Ni", "1.90: up, empty, 57% on Se, 43% on Pt", "0.10: down, filled, 82% on Se, 15% on Pt", "0.21: down, filled, 79% on Se, 16% on Pt, 5% on Ni", "0.60: down, filled, 66% on Se, 32% on Pt", "1.88: down, empty, 56% on Se, 43% on Pt"], "r²SCAN+rVV10 with spin–orbit coupling": ["0.04 (×2): filled", "0.23: filled", "0.60: filled", "0.78: filled", "0.90: filled", "1.33: empty", "1.36: empty"]}, "charge_correction_eV": 3.04, "nearest_atoms": ["Ni 0.00 -1.12 -0.13", "Se 0.00 -3.26 -1.38", "Se -1.83 0.07 -1.31", "Se 1.84 0.08 -1.32", "Se 1.86 -2.08 1.30", "Se -1.86 -2.09 1.30", "Pt 1.83 2.19 -0.06", "Pt -1.83 2.19 -0.06", "Se 0.00 3.23 -1.31", "Pt 1.84 -4.21 -0.01", "Pt -1.84 -4.21 -0.01", "Se 3.64 1.13 1.26", "Se -3.64 1.13 1.26", "Se -1.83 4.29 1.26", "Pt 3.67 -1.00 -0.02", "Se 1.83 4.29 1.25", "Pt -3.66 -1.01 -0.01"], "next_states_found": [{"higher_by_eV": {"HSE06": 0.14}, "net_spin_μB": 4, "structure": "One Ni lies 0.10 Å along the normal and 0.12 Å sideways from a site of Pt, with 5 Se at 2.47, 2.50 (×2) and 2.53 (×2) Å. A site of Se is empty, and around it Pt–Pt is 3.71 Å, against 3.69 Å in the perfect sheet. The two sites are 2.50 Å apart."}, {"higher_by_eV": {"HSE06": 0.23}, "net_spin_μB": 2, "structure": "One Ni lies 0.07 Å along the normal and 0.10 Å sideways from a site of Pt, with 5 Se at 2.37 (×2), 2.40 (×2) and 2.51 Å. A site of Se is empty, and around it Pt–Pt is 3.58 Å, against 3.69 Å in the perfect sheet. The two sites are 2.50 Å apart."}]}], "run_times": ["r²SCAN+rVV10 single point in our DFT code (36 atoms): 16 s on 4 vCPUs (AMD EPYC).", "r²SCAN+rVV10 rough relaxations of the search, up to eight in turn, in our DFT code, 17 runs (35 atoms): 44 to 1,121 s each on 4 vCPUs (AMD EPYC 9755).", "relaxations with a learned potential, and not DFT (35 atoms): 12 s on one shared H100.", "relaxations with the learned potential PET-MAD, and not DFT (35 atoms): 79 s on 16 vCPUs (AMD EPYC).", "r²SCAN+rVV10 single point in our DFT code, 7 runs (74 to 75 atoms): 33 to 176 s each on 16 vCPUs (AMD EPYC, AMD EPYC 9755, Intel Xeon 6975P-C).", "r²SCAN+rVV10 relaxation in our DFT code, 10 runs (74 atoms): 113 to 246 s each on 16 vCPUs (AMD EPYC 9755, Intel Xeon 6975P-C, Intel Xeon Platinum 8488C).", "HSE06 single point in our DFT code (75 atoms): 15 s on one H200.", "HSE06 relaxation in our DFT code, 13 runs (74 atoms): 12 to 31 s each on one H100.", "HSE06 search for a lower electronic state in our DFT code, 5 runs (74 atoms): 32 to 68 s each on one H100.", "r²SCAN+rVV10 search for a lower electronic state in our DFT code, 6 runs (74 atoms): 382 to 1,522 s each on 16 vCPUs (AMD EPYC 9755, Intel Xeon 6975P-C).", "screened hybrid single point in our DFT code (75 atoms): 23 s on one H200.", "screened hybrid single point with a search for a lower electronic state in our DFT code, 5 runs (74 atoms): 87 to 105 s each on one H100.", "rev-vdW-DF2 single point in our DFT code (75 atoms): 21 s on 16 vCPUs (AMD EPYC).", "rev-vdW-DF2 relaxation with a search for a lower electronic state in our DFT code, 5 runs (74 atoms): 66 to 311 s each on 16 vCPUs (AMD EPYC 9755, Intel Xeon 6975P-C).", "r²SCAN+rVV10 spin–orbit single point in our DFT code (75 atoms): 12 s on one H100.", "r²SCAN+rVV10 spin–orbit single point with a search for a lower electronic state in our DFT code, 5 runs (74 atoms): 19 to 42 s each on one H100."]}